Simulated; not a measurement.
{"formula": "SnS2", "space_group": "P-3m1", "property": "how the gap and the moments change with volume and pressure", "method": {"name": "a calculation under pressure, starting from the crystal as relaxed in optB88-vdW", "program": "VASP 6.6.1", "run_in": "optB88-vdW", "as_run": ["VASP calculated the response to pressure, in optB88-vdW."], "in_general": "The crystal is held at 2% less and more volume, or 1% if its gap is narrow, with its shape and atoms relaxed, in the ground state's own method and magnetic order. The gap is that method's own, and not a hybrid's. No slope counts where the two sides differ widely, as when another band edge or spin state takes over. Our DFT code or VASP gives each cell's forces, stress, moments and levels. Our DFT code relaxes the atoms, and our own scripts do so for VASP, whose stress they correct for its cutoff. They also choose the cells and take differences."}, "values": {"gap's_slope_with_the_logarithm_of_the_volume_in_eV": 3.56, "gap's_slope_with_pressure_in_meV_per_GPa": -139.2, "least_direct_gap's_slope_with_the_logarithm_of_the_volume_in_eV": 2.94, "growth_of_the_moments_for_1%_more_volume_in_%": null, "bulk_modulus_under_hydrostatic_pressure_in_GPa": 26}, "structure": {"cell": {"a": 3.71, "c": 5.908}, "sites": [["Sn", "1a", 0, 0, 0], ["S", "2d", "1/3", "2/3", 0.2512]], "relaxed_in": "optB88-vdW", "starting_structure": "a measured one from the Crystallography Open Database"}, "notes_on_the_results": {"notes": ["VASP calculated the response to pressure, in optB88-vdW.", "Under pressure: with 2% less and more volume (steps of 0.02 in ln V), and the shape and atoms relaxed, the pressure changes by +0.56 and −0.46 GPa, which is a bulk modulus of 25.6 GPa. Each 1% of volume changes a by 0.10% and c by 0.81%.", "The optB88-vdW gap changes by −73 meV when squeezed and by +70 meV when stretched, so dE/d ln V is 3.56 eV and dE/dP is −139.2 meV per GPa.", "The least direct gap changes by −60 meV when squeezed and by +58 meV when stretched, so its dE/d ln V is 2.94 eV and its dE/dP is −114.8 meV per GPa."]}, "run_times": {"this_calculation": ["The learned potential PET-OMat, finite-difference Hessian to precondition DFT's relaxation, 5 runs (3 atoms): 8 s each on 4 vCPUs (AMD EPYC), summing to 40 s.", "VASP, optB88-vdW relaxation in a fixed cell, 5 runs (3 atoms, 700 k-points): from 25 s (1 step) to 73 s (3 steps) on 16 vCPUs, summing to 4.0 min.", "VASP, optB88-vdW single point with band energies, 3 runs (3 atoms, 144 k-points, bands at 42 k-points): 20 to 23 s each on 16 vCPUs (AMD EPYC), summing to 65 s.", "Together these used 84 vCPU-minutes."]}}